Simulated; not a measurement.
{"material": "amorphous SiO₂/largely crystalline HfO₂ with an oxide layer of 75% Ta and 25% Pr", "family": "dipole layers between amorphous silica and largely crystalline hafnia", "design": {"dopant": "Pr", "codopant": "Ta", "share": 75}, "added_cations_1e14_per_cm2": {"Pr": 1.81, "Ta": 5.44}, "method": "Learned potentials made this structure. NEP89 quenched the two films, and PET-MAD relaxed them, and then, with every mass set to 25 u, melted the middle of the stack at 5000 K, held it at 3200 K for 4.5 ps, cooled it to 1400 K in 9 ps and then to 100 K, and relaxed it. r²SCAN in our DFT code at 500 eV (PAW, Γ point, dipole correction) then relaxed it for up to 12 steps, towards 0.12 eV/Å. Atoms tagged 0 stayed where the potentials put them, and those tagged 2 moved as one body. The undoped stacks' and crystalline oxides' values were calculated beforehand in our DFT code, with the same PAW files. A threshold shift is the vacuum step of a blank, which is the same stack with a layer of HfO₂, less this stack's. The learned potential is poor for open 4f shells, so it melted La in place of Pr, and only the DFT relaxation tells the two apart. There Pr is trivalent, with its 4f electrons held in the core, so their levels are left out of the gap.", "check_against_measurements": "This method missed its check: for six elements, differences between mean shifts were 0.32 V off, where 0.25 was allowed and predicting no change gives 0.44. That supports a large change's direction, and not its size. The other quantities are unchecked. No measured shift was compared for Pr.", "limits": "There is no silicon channel, gate metal or fixed charge, and the layer was put at the interface by hand. The potentials have no explicit long-range electrostatics. PET-MAD's energies favour large dipoles more than r²SCAN's do, so it probably exaggerates differences between layers. The slab's free faces can set its gap. The melt's height is fixed by an assumed volume for each oxide, which the added thickness mostly repeats.", "note": "This is one small glass. Its step scatters from glass to glass by 0.6 to 1.2 V, depending on the layer, so only the mean of many is a prediction. A state's shares are as our DFT code divides it among the atoms, and another division would give other shares.", "caution": "Some of these results are doubtful; see the notes after them.", "zero_of_the_shifts": "The blank only adds HfO₂ to HfO₂, which should shift nothing, yet its vacuum step lies 0.26 ± 0.05 V from that of the stack with no layer, for an unknown cause. So the zero of these shifts is unsure by about that much, and those from the blank were mostly more negative than the measured ones. This layer's mean shift is negative from the blank and positive from the stack with no layer, so the calculation doesn't show which way it moves a threshold.", "threshold_shift_of_all_cells_V": {"mean": -0.26, "standard_error": 0.074, "cells": 127, "mean_from_the_stack_with_no_layer": 0.009}, "r2SCAN": {"vacuum_step_hafnia_less_silica_eV": -1.912, "slab_gap_eV": 3.561, "highest_filled_state_shares": {"O": 0.95, "Si": 0.04, "Hf": 0.01, "Ta": 0.0, "Pr": 0.0}, "lowest_empty_state_shares": {"O": 0.37, "Si": 0.01, "Hf": 0.2, "Ta": 0.4, "Pr": 0.02}, "threshold_shift_V": 0.547, "largest_force_left_eV_per_angstrom": 0.098, "dopants": {"Pr": {"effective_coordination_number": 5.04, "oxygen_bond_angstrom": 2.401, "share_of_its_oxygens_on_Si": 0.0, "share_of_its_oxygens_on_Hf": 0.64}, "Ta": {"effective_coordination_number": 4.82, "oxygen_bond_angstrom": 1.922, "share_of_its_oxygens_on_Si": 0.35, "share_of_its_oxygens_on_Hf": 0.46}}, "Si_O_Si_bridges": 42, "oxygens_on_one_Si": 12, "O_O_bonds": 0}, "structure_from_the_learned_potentials": {"cell_angstrom": [10.5, 10.5, 30.0], "elements": "O O O O O Si Si O Si Si Si Si O O O O O O Si O O O Si O Si Si O Si Si O O O O O O Si O O O O Si O O O O Si Si Si O O O Si Si Si O O O O O O O Si O O O Si O O Si Si O O Hf O O O Hf Hf O O O O Hf O O Hf O O Hf O Hf O O O Hf O O O O O Hf Hf O O O O O O O Hf O O O O O O O Hf Hf Hf Hf O O O O O Hf O O Hf Hf O O Hf Hf O O Hf Hf O Hf Hf O O O Ta Ta O O O Ta O Ta O O Ta O Pr O O O O O O Pr O O O Ta O", "tags": "00011101110100101100001110110011101000110001010010101100001001111000111112211211212111211122221112222112222221121112112221112222221211211211122111111111111111111111111111", "positions_angstrom": [[0.65, 7.372, 8.802], [7.923, 1.244, 9.031], [8.606, 9.774, 6.018], [8.46, 1.646, 13.528], [2.799, 9.682, 10.919], [7.865, 6.7, 10.215], [7.054, 9.508, 6.46], [6.964, 6.944, 11.533], [8.19, 2.807, 9.361], [4.538, 6.148, 11.92], [3.577, 5.791, 7.393], [3.746, 8.896, 11.956], [9.646, 9.429, 8.325], [1.666, 3.479, 5.466], [8.922, 7.897, 10.28], [0.365, 2.667, 7.564], [9.964, 4.209, 12.48], [1.029, 7.879, 15.02], [6.63, 6.561, 7.196], [2.725, 1.775, 7.087], [2.504, 6.864, 6.794], [7.392, 6.573, 8.64], [8.412, 0.033, 13.67], [1.18, 1.271, 11.499], [6.357, 3.583, 11.699], [6.426, 0.661, 8.768], [5.558, 0.549, 10.124], [9.899, 4.438, 10.885], [10.016, 9.482, 6.757], [9.395, 3.806, 5.693], [9.577, 2.998, 10.177], [8.656, 5.33, 10.451], [4.438, 7.651, 11.193], [0.58, 0.2, 6.574], [6.016, 2.075, 12.262], [1.262, 1.297, 7.577], [8.175, 3.65, 8.006], [7.003, 2.709, 5.767], [6.913, 3.306, 10.218], [2.984, 5.722, 11.539], [0.353, 3.848, 6.417], [1.536, 0.612, 9.006], [5.041, 6.431, 7.484], [3.668, 1.604, 11.797], [3.737, 4.37, 6.647], [2.546, 7.445, 14.548], [5.783, 1.675, 6.076], [3.136, 2.977, 6.082], [7.396, 4.149, 12.789], [4.432, 2.27, 5.349], [1.319, 5.291, 16.473], [7.929, 3.869, 6.42], [2.316, 4.987, 10.266], [1.47, 0.016, 10.51], [6.676, 9.743, 8.033], [6.801, 7.912, 6.291], [5.627, 1.62, 7.71], [6.175, 0.134, 5.634], [0.717, 5.186, 10.364], [0.434, 5.36, 7.034], [0.163, 8.031, 6.341], [10.169, 8.479, 9.504], [0.33, 9.406, 10.634], [5.216, 4.711, 11.486], [2.982, 8.418, 13.344], [0.928, 6.899, 7.247], [2.892, 5.455, 8.824], [7.207, 5.324, 6.309], [5.092, 0.9, 11.635], [2.313, 2.412, 11.714], [2.474, 3.377, 10.436], [2.346, 5.884, 14.127], [8.93, 2.465, 19.706], [1.528, 0.176, 22.638], [10.272, 8.281, 24.648], [3.119, 9.094, 20.936], [4.161, 9.407, 17.577], [3.275, 1.593, 23.122], [3.379, 6.709, 21.012], [9.045, 0.287, 18.742], [6.776, 0.223, 24.593], [6.299, 9.972, 17.422], [10.273, 6.841, 23.125], [9.259, 1.839, 16.247], [5.263, 7.896, 18.567], [8.433, 6.353, 20.205], [5.024, 7.956, 22.835], [7.25, 2.178, 18.288], [1.596, 7.618, 20.441], [7.321, 1.464, 20.747], [5.024, 9.429, 24.223], [8.535, 5.428, 22.639], [3.274, 0.224, 24.594], [8.521, 7.954, 22.837], [2.187, 0.259, 20.346], [0.551, 7.049, 18.512], [8.695, 8.366, 19.513], [6.77, 8.282, 24.651], [5.024, 2.707, 22.831], [6.776, 5.472, 24.594], [5.024, 4.179, 24.222], [5.066, 8.288, 20.563], [0.241, 10.086, 16.474], [10.277, 5.472, 24.598], [3.274, 5.474, 24.596], [3.275, 8.284, 24.649], [8.535, 0.176, 22.639], [1.527, 5.426, 22.639], [10.276, 0.222, 24.596], [10.341, 9.193, 18.335], [8.856, 4.423, 19.781], [8.525, 2.705, 22.836], [10.328, 6.773, 21.027], [4.151, 0.079, 19.163], [5.107, 6.581, 13.383], [1.524, 7.954, 22.838], [5.505, 3.433, 20.157], [6.874, 7.675, 13.46], [3.273, 6.844, 23.124], [6.772, 6.843, 23.125], [1.525, 9.429, 24.224], [2.47, 8.466, 18.397], [8.148, 10.125, 15.268], [10.093, 1.435, 20.962], [5.029, 0.18, 22.638], [10.276, 3.032, 24.646], [8.525, 9.428, 24.224], [6.773, 3.033, 24.647], [1.527, 2.704, 22.834], [1.527, 4.178, 24.223], [7.414, 1.004, 16.627], [3.277, 3.032, 24.648], [6.51, 9.591, 20.589], [8.415, 10.093, 20.628], [6.774, 1.595, 23.123], [8.021, 4.244, 15.368], [6.51, 7.66, 15.564], [8.528, 4.178, 24.223], [5.642, 1.68, 19.484], [6.629, 6.872, 20.982], [7.087, 7.938, 17.357], [10.276, 1.591, 23.122], [5.026, 5.429, 22.637], [0.529, 9.34, 20.317], [7.382, 9.582, 12.902], [0.46, 1.495, 17.027], [1.903, 4.15, 14.732], [5.903, 1.808, 15.639], [3.189, 1.841, 20.97], [9.117, 8.224, 16.875], [9.849, 8.711, 15.077], [3.295, 7.51, 16.046], [2.175, 6.614, 17.496], [10.402, 2.855, 18.282], [3.699, 3.722, 15.28], [8.818, 3.489, 13.876], [2.037, 3.208, 13.107], [3.668, 4.317, 20.724], [8.786, 7.455, 14.194], [0.007, 3.836, 14.903], [1.854, 2.312, 16.074], [4.389, 2.458, 17.92], [9.95, 9.954, 13.624], [1.296, 0.536, 18.519], [9.372, 4.771, 17.075], [3.022, 5.585, 18.679], [7.8, 6.245, 18.228], [4.878, 9.983, 12.425], [4.12, 2.08, 16.18], [3.634, 0.235, 16.192]]}, "structure_after_r2SCAN": {"cell_angstrom": [10.5, 10.5, 30.0], "elements": "O O O O O Si Si O Si Si Si Si O O O O O O Si O O O Si O Si Si O Si Si O O O O O O Si O O O O Si O O O O Si Si Si O O O Si Si Si O O O O O O O Si O O O Si O O Si Si O O Hf O O O Hf Hf O O O O Hf O O Hf O O Hf O Hf O O O Hf O O O O O Hf Hf O O O O O O O Hf O O O O O O O Hf Hf Hf Hf O O O O O Hf O O Hf Hf O O Hf Hf O O Hf Hf O Hf Hf O O O Ta Ta O O O Ta O Ta O O Ta O Pr O O O O O O Pr O O O Ta O", "tags": "00011101110100101100001110110011101000110001010010101100001001111000111112211211212111211122221112222112222221121112112221112222221211211211122111111111111111111111111111", "positions_angstrom": [[0.65, 7.372, 8.802], [7.923, 1.244, 9.031], [8.606, 9.774, 6.018], [8.63, 1.516, 13.405], [2.858, 9.626, 10.821], [7.896, 6.663, 10.189], [7.054, 9.508, 6.46], [6.95, 6.846, 11.484], [8.214, 2.799, 9.359], [4.639, 6.122, 11.864], [3.577, 5.791, 7.393], [3.807, 8.841, 11.857], [9.646, 9.429, 8.325], [1.666, 3.479, 5.466], [8.931, 7.875, 10.29], [0.365, 2.667, 7.564], [10.065, 4.168, 12.463], [1.195, 7.658, 14.938], [6.63, 6.561, 7.196], [2.725, 1.775, 7.087], [2.504, 6.864, 6.794], [7.392, 6.573, 8.64], [8.574, -0.094, 13.525], [1.25, 1.199, 11.502], [6.428, 3.507, 11.76], [6.426, 0.661, 8.768], [5.636, 0.456, 10.139], [9.945, 4.422, 10.872], [10.016, 9.482, 6.757], [9.395, 3.806, 5.693], [9.618, 2.989, 10.152], [8.695, 5.305, 10.446], [4.518, 7.612, 11.091], [0.58, 0.2, 6.574], [6.057, 1.997, 12.318], [1.262, 1.297, 7.577], [8.175, 3.65, 8.006], [7.003, 2.709, 5.767], [6.957, 3.264, 10.263], [3.088, 5.68, 11.482], [0.353, 3.848, 6.417], [1.536, 0.612, 9.006], [5.041, 6.431, 7.484], [3.753, 1.58, 11.575], [3.737, 4.37, 6.647], [2.717, 7.298, 14.397], [5.783, 1.675, 6.076], [3.136, 2.977, 6.082], [7.508, 4.026, 12.83], [4.432, 2.27, 5.349], [1.585, 5.085, 16.38], [7.929, 3.869, 6.42], [2.338, 4.971, 10.252], [1.514, -0.037, 10.482], [6.676, 9.743, 8.033], [6.801, 7.912, 6.291], [5.627, 1.62, 7.71], [6.175, 0.134, 5.634], [0.751, 5.212, 10.384], [0.434, 5.36, 7.034], [0.163, 8.031, 6.341], [10.167, 8.471, 9.5], [0.365, 9.369, 10.626], [5.291, 4.64, 11.577], [3.003, 8.329, 13.205], [0.928, 6.899, 7.247], [2.892, 5.455, 8.824], [7.207, 5.324, 6.309], [5.158, 0.843, 11.623], [2.382, 2.352, 11.598], [2.441, 3.352, 10.346], [2.547, 5.728, 14.026], [9.186, 2.293, 19.54], [1.876, -0.018, 22.402], [10.62, 8.087, 24.412], [3.425, 8.933, 20.737], [4.459, 9.217, 17.333], [3.623, 1.398, 22.885], [3.726, 6.546, 20.793], [9.29, 0.106, 18.534], [7.125, 0.028, 24.357], [6.558, 9.75, 17.242], [10.621, 6.647, 22.888], [9.483, 1.655, 16.057], [5.521, 7.676, 18.378], [8.764, 6.173, 20.021], [5.372, 7.761, 22.598], [7.482, 1.972, 18.182], [1.928, 7.46, 20.216], [7.586, 1.298, 20.627], [5.373, 9.234, 23.987], [8.884, 5.233, 22.402], [3.623, 0.029, 24.358], [8.87, 7.759, 22.6], [2.506, 0.085, 20.087], [0.817, 6.891, 18.276], [9.009, 8.183, 19.337], [7.119, 8.087, 24.415], [5.372, 2.513, 22.595], [7.124, 5.278, 24.357], [5.373, 3.984, 23.986], [5.356, 8.109, 20.353], [0.473, 9.919, 16.255], [10.626, 5.278, 24.362], [3.623, 5.279, 24.36], [3.624, 8.089, 24.413], [8.884, -0.019, 22.402], [1.875, 5.231, 22.403], [10.625, 0.027, 24.36], [10.607, 9.018, 18.114], [9.203, 4.248, 19.578], [8.873, 2.51, 22.6], [10.68, 6.579, 20.798], [4.407, -0.129, 18.928], [5.13, 6.622, 13.339], [1.872, 7.76, 22.602], [5.849, 3.319, 19.977], [6.978, 7.595, 13.393], [3.621, 6.649, 22.887], [7.12, 6.648, 22.888], [1.873, 9.234, 23.988], [2.768, 8.276, 18.231], [8.368, 9.952, 15.12], [10.409, 1.26, 20.732], [5.378, -0.014, 22.402], [10.625, 2.837, 24.409], [8.873, 9.233, 23.987], [7.121, 2.838, 24.411], [1.876, 2.51, 22.598], [1.875, 3.983, 23.987], [7.674, 0.811, 16.529], [3.625, 2.838, 24.412], [6.791, 9.434, 20.299], [8.691, 9.911, 20.409], [7.122, 1.4, 22.886], [8.268, 4.157, 15.346], [6.658, 7.505, 15.468], [8.876, 3.983, 23.987], [5.862, 1.53, 19.39], [6.964, 6.719, 20.766], [7.331, 7.721, 17.227], [10.624, 1.397, 22.886], [5.374, 5.234, 22.401], [0.851, 9.165, 20.084], [7.471, 9.488, 12.803], [0.704, 1.313, 16.805], [2.13, 3.995, 14.652], [6.193, 1.687, 15.57], [3.567, 1.663, 20.716], [9.329, 8.073, 16.686], [10.022, 8.534, 14.876], [3.527, 7.401, 15.865], [2.465, 6.457, 17.314], [10.643, 2.652, 18.091], [3.948, 3.585, 15.178], [8.987, 3.358, 13.846], [2.21, 3.132, 13.003], [3.944, 4.165, 20.483], [8.924, 7.302, 14.008], [0.233, 3.647, 14.833], [2.121, 2.136, 15.898], [4.6, 2.292, 17.824], [10.09, 9.773, 13.422], [1.556, 0.36, 18.289], [9.727, 4.626, 16.991], [3.277, 5.417, 18.528], [8.121, 6.061, 18.075], [4.886, 9.943, 12.421], [4.395, 1.947, 16.061], [3.927, 0.096, 16.014]]}, "notes_on_the_results": {"known_limit": "Where our DFT code holds a lanthanide's 4f shell in the core, it uses pslibrary's PAW files with an added f projector. That projector was set by agreement with VASP, so a repeat in VASP isn't wholly independent. "}, "run_times": ["melt and quench of 2 cells with the learned potential PET-MAD, 64 runs (170 atoms): 3,091 to 5,997 s each on 4 vCPUs (AMD EPYC, Intel Xeon).", "r²SCAN relaxation in our DFT code, 128 runs (170 atoms): 136 to 836 s each on 16 vCPUs (AMD EPYC, Intel Xeon).", "HSE06 single point in our DFT code, 4 runs (170 atoms): 491 to 578 s each on 16 vCPUs (AMD EPYC)."]}